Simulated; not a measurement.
{"formula": "ZrTiNi2Ge4", "space_group": "P4mm", "property": "magnetic moments under pressure", "method": {"name": "r²SCAN, from cells of slightly less and more volume with the shape and atoms relaxed, at 0 K", "program": "dft", "known_error": "In our tests of r²SCAN on three strongly magnetic metals, the net moment's fall with pressure was within 12% of the measured one in two of them, but three times too small in YFe₂, and in 29 crystals whose d ln m/d ln V was 1 or more, another meta-GGA found no magnetic order in half, and typically differed by a factor of two in the rest."}, "caution": "The crystal's structure or ground state is in some doubt; see the notes after the results.", "structure": {"cell": {"a": 3.728, "c": 8.824}, "sites": [["Zr", "1a", 0, 0, 0], ["Ti", "1b", 0.5, 0.5, 0.4813], ["Ni", "2c", 0.5, 0, 0.7284], ["Ge", "1a", 0, 0, 0.5615], ["Ge", "1b", 0.5, 0.5, 0.8949], ["Ge", "2c", 0.5, 0, 0.2497]], "relaxed_in": "r²SCAN", "starting_structure": "a calculated one from the Open Quantum Materials Database"}, "values": {"log_moment_slope_with_log_volume": 2.85, "hydrostatic_bulk_modulus_GPa": 130}, "ground_state": {"method": "r²SCAN", "program": "dft", "energy_above_hull_meV_per_atom": 89, "magnetic_order": "ferromagnetic", "kind_of_order_is_decided_in_this_method": false}, "notes_on_the_results": {"notes": ["With 2% less and more volume (steps of 0.02 in ln V), and the shape and atoms relaxed, in the same magnetic order, the pressure changes by +2.72 and −2.49 GPa, which is a bulk modulus of 130 GPa. Each 1% of volume changes a by 0.29% and c by 0.42%.", "The integral of the spin density's size, which is 0.17 μB per atom, changes by −5.40% when squeezed and by +5.99% when stretched, so d ln m/d ln V is 2.85. The net moment changes by −0.065 and +0.073 μB per formula unit.", "The remaining notes are on the crystal's structure and ground state.", "The magnetic order is undecided, since the lowest states are too close to rank with confidence. DFT often gives a metal weak moments that the real one lacks, so this one's may not be real."]}, "run_times": {"this_property": ["r²SCAN relaxation in a fixed cell, 5 runs (8 atoms, 726 k-points, spin-polarised): from 13 s (1 step) to 37 s (2 steps) on 16 vCPUs, summing to 2.3 min."]}}